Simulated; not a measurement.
{"formula": "CsAuCl2", "space_group": "R-3m", "property": "band gap", "method": {"name": "HSE06, without phonons or spin–orbit coupling, but for the values that name the coupling", "program": "dft"}, "notes": ["The change that spin–orbit coupling makes to the gap is from HSE06 made self-consistent with it.", "Coordinates of k are in the reciprocal axes of the conventional cell."], "structure": {"cell": {"a": 5.621, "c": 20.693}, "sites": [["Cs", "3a", 0, 0, 0], ["Au", "3b", 0, 0, 0.5], ["Cl", "6c", 0, 0, 0.3905]], "relaxed_in": "r²SCAN+rVV10", "starting_structure": "a calculated one from the Alexandria database"}, "values": {"band_gap_eV": 4.97, "gap_type": "indirect", "valence_top_at": "zone-boundary point k = (0, 0, 1.5)", "conduction_bottom_at": "Γ", "least_direct_gap_eV": 5.44, "least_direct_gap_at": "Γ", "band_gap_with_spin_orbit_eV": 4.73, "least_direct_gap_with_spin_orbit_eV": 5.15}, "ground_state": {"method": "r²SCAN+rVV10", "program": "dft", "energy_above_hull_meV_per_atom": 167, "band_gap_eV": 3.93, "band_gap_with_spin_orbit_eV": 3.67, "magnetic_order": "none"}, "notes_on_the_results": {"on_the_method": {"known_error": "In our tests on ten ionic halides to which it gave 4 to 6 eV, HSE06 was 1.1 to 2.6 eV narrower than the measured band gap."}}, "run_times": {"this_property": ["HSE06 single point with band energies, 2 runs (4 atoms): 5 s (25 k-points, bands at 1 k-point) and 12 s (36 k-points, bands at 2 k-points) on 16 vCPUs.", "HSE06+SOC single point with band energies (4 atoms, 25 k-points, bands at 1 k-point): 15 s on 16 vCPUs (AMD EPYC).", "Together these used 8.5 vCPU-minutes."]}}